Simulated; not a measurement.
{"formula": "NiV3O8", "space_group": "P1", "property": "surface energy and band edges", "of": {"face": "(0 3 1)", "terminations": ["O (out of VO), with O at 1.55 Å, VO at 1.66 Å, Ni (out of NiO) at 1.76 Å and O at 1.90 Å beneath it as cut", "O (out of NiO), with VO3 at 1.61 Å, V (out of VO) at 1.77 Å and O at 1.87 Å beneath it as cut"]}, "method": {"name": "r²SCAN+U (U = 2.4 eV on Ni and 1 eV on V) on a slab", "program": "dft"}, "notes": ["The cut isn't flat, but goes round some atoms.", "The cut breaks 10.2 V–O (1.91 to 2.24 Å) and 4.4 Ni–O (1.98 to 2.12 Å) bonds per nm², for the two new faces together.", "The slab's two sides differ, so its energy and stress are their means, and any pair of numbers is in the order of the terminations.", "The slab is bare and stoichiometric. A learned potential (PET-OMat) chose its cut and starting positions, from which r²SCAN+U relaxed it, with its middle held.", "The remaining notes are on the crystal's structure and ground state.", "In our tests on oxides, the gap in r²SCAN with a U missed measured ones by 0.5 eV on average, and was about as often too wide as too narrow.", "r²SCAN+U can choose the wrong magnetic order, or give one to a crystal that really has none."], "caution": "Some of these results are doubtful; see the notes after them.", "values": {"mean_surface_energy_J_per_m2": null, "ionisation_energy_eV": null, "electron_affinity_eV": null}, "structure": {"cell": {"a": 3.796, "b": 6.261, "c": 6.298, "alpha": 74.3, "beta": 89.87, "gamma": 72.44}, "sites": [["Ni", "1a", 0, 0, 0], ["V", "1a", 0.5795, 0.828, 0.396], ["V", "1a", 0.7534, 0.6079, 0.9815], ["V", "1a", 0.8797, 0.2129, 0.4138], ["O", "1a", 0.0441, 0.9005, 0.3517], ["O", "1a", 0.1702, 0.6491, 0.9855], ["O", "1a", 0.4182, 0.1525, 0.3794], ["O", "1a", 0.5441, 0.9052, 0.0588], ["O", "1a", 0.6432, 0.7034, 0.6805], ["O", "1a", 0.7376, 0.5183, 0.3314], ["O", "1a", 0.8484, 0.3159, 0.0434], ["O", "1a", 0.9219, 0.142, 0.6801]], "relaxed_in": "r²SCAN+U (U = 2.4 eV on Ni and 1 eV on V)", "starting_structure": "a calculated one from the Alexandria database", "slab": {"atoms": 216, "thickness_A": 17.9, "surface_cell": {"a": 7.59, "b": 18.24, "gamma": 83.9}}}, "ground_state": {"method": "r²SCAN+U", "program": "dft", "energy_above_hull_meV_per_atom": 51, "magnetic_order": "ferromagnetic", "kind_of_order_is_decided_in_this_method": false}, "notes_on_the_results": {"notes": ["Those differ slightly, which adds to the error of any difference between the runs, and can by itself fail a check.", "The slab, or the cell that it's set against, may not have kept the crystal's state of spins and orbitals, since the slab has under a quarter of that cell's gap. So its figures are unreliable, and none is given as a value.", "In the slab's middle, the orbitals that have a U started from the crystal's own filling. Near its faces they went on from a thinner slab's, which had started from that too. The free atoms were slightly shaken. Some or all of the outer V ions ended in another filling than the crystal's. The outer ions' other fillings weren't searched, and one may lie lower.", "The remaining notes are on the crystal's structure and ground state.", "The crystal's relaxation began in space group Cm with 12 atoms in the primitive cell, and didn't keep that symmetry.", "The magnetic order is undecided, since the lowest states are too close to rank with confidence."], "on_the_method": {"known_error": "None applies, since it gives no value."}}, "run_times": {"this_property": ["The learned potential PET-OMat, first guess at the structure, which DFT may not use (24 atoms): 10 s on 4 vCPUs (AMD EPYC).", "The learned potential PET-OMat, screening and relaxations of candidate slabs, 8 runs: from 10 s (at most 96 atoms) to 6.8 min (at most 96 atoms, 1 face) on 16 vCPUs, summing to 35 min.", "r²SCAN+U single point, 25 runs (spin-polarised): from 26 s (24 atoms, 120 k-points) to 19 min (72 atoms, 81 k-points, cell with vacuum) on 16 vCPUs, summing to 2.3 h.", "r²SCAN+U single point, 6 runs (spin-polarised, cell with vacuum): from 18 min (216 atoms, 8 k-points) to 45 min (216 atoms, 24 k-points) on 32 vCPUs, summing to 3.1 h.", "r²SCAN+U single point, with its SCF unconverged (144 atoms, 15 k-points, spin-polarised, cell with vacuum): 3.5 h on 32 vCPUs (AMD EPYC).", "r²SCAN+U single point, out of memory, 2 runs (144 atoms, spin-polarised, cell with vacuum): 17 s (15 k-points) and 22 s (36 k-points) on 32 vCPUs.", "r²SCAN+U single point (144 atoms, 15 k-points, spin-polarised, cell with vacuum): 58 min on 32 vCPUs (AMD EPYC).", "r²SCAN+U single point, unfinished (144 atoms, 45 k-points, spin-polarised, cell with vacuum): 44 min on 32 vCPUs (AMD EPYC).", "r²SCAN+U relaxation in a fixed cell, 5 runs (spin-polarised): from 81 s (24 atoms, 120 k-points, 7 steps) to 28 min (144 atoms, 6 k-points, cell with vacuum, 18 steps) on 16 vCPUs (AMD EPYC), summing to 63 min.", "r²SCAN+U relaxation in a fixed cell, 3 runs (216 atoms, spin-polarised, cell with vacuum): from 25 min (10 k-points, 7 steps) to 43 min (6 k-points, 15 steps) on 32 vCPUs (AMD EPYC), summing to 1.8 h.", "r²SCAN+U single point with band energies (216 atoms, 24 k-points, bands at 11 k-points, spin-polarised, cell with vacuum): 50 min on 32 vCPUs (Intel Xeon).", "r²SCAN+U single point with band energies, 2 runs (spin-polarised): 15 s (12 atoms, 128 k-points, bands at 1 k-point) and 18 min (216 atoms, 8 k-points, bands at 11 k-points, cell with vacuum) on 16 vCPUs (AMD EPYC).", "r²SCAN+U single point with band energies (12 atoms, 72 k-points, bands at 1 k-point, spin-polarised): 22 s on 4 vCPUs (AMD EPYC).", "HSE06 single point with band energies (12 atoms, 72 k-points, bands at 5 k-points, spin-polarised): 62 s on 16 vCPUs (AMD EPYC).", "Together these used 418 vCPU-hours.", "These runs were for 9 cuts of its faces together."]}}